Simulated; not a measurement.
{"property": "hyperfine couplings of a paramagnetic defect, as ESR and ENDOR would see them", "host": "α-Al₂O₃", "formula": "Al2O3", "defect": "La on a site of Al next to Zr on a site of Al", "symbol": "La_Al–Zr_Al", "charge": 2, "spin_S": "1/2", "method": "Every coupling is calculated by DFT, and not measured, in the plane-wave PAW program VASP 6.6.1 (a patched build), with the tensors as in Szász, Hornos, Marsman and Gali (Phys. Rev. B 88, 075202). Each is under its method's name: the screened hybrid HSE06; DD-PBE0, an unscreened hybrid with a share of 1/ε∞ = 0.322 of exact exchange (with ε∞ from r²SCAN in our DFT code); the meta-GGA r²SCAN; or the GGA PBEsol. With less exact exchange a trapped carrier tends to spread further. The cell has 190 sites, on r²SCAN's lattice from our DFT code, with the Γ point alone, a cutoff of 400 eV and the PAW files Al_GW, La_GW, O and Zr_sv_GW. The starting structure and the spin came from an earlier search over sites, shapes and spins, in r²SCAN and HSE06 in our DFT code. HSE06 relaxed it at that spin, aiming at forces under 0.05 eV/Å. Each method was then made self-consistent at that one structure and spin, from HSE06's orbitals. The contact term includes VASP's perturbative term for the core's polarisation at O, which VASP finds with a GGA's potential in every method. It leaves out the frozen core's polarisation at Al, La and Zr. No quadrupole coupling is given for La, as the field gradient there depends too much on the PAW file or on spin–orbit coupling. The calculation is scalar-relativistic, with no spin–orbit coupling, and so has no g shift and no orbital term. It has no vibrations either. Nuclear spins, moments and abundances are from EasySpin's table, after Stone (IAEA INDC(NDS)-0658 and 0650).", "lab_check": "For nuclei other than transition-metal guests' own, the method passed its check against 73 measured couplings of 45 centres: HSE06's median error in a coupling's size was 7%, with 65 within 30%. DD-PBE0's was 7%, r²SCAN's 10% and PBEsol's 19%. HSE06's median error in 16 measured quadrupole couplings' sizes was 8%, and 58 of 71 centres had the point group of their source's model. Signs weren't checked, and many of the measured values were read from abstracts or from others' tables. Another 8 measured centres have no finished calculation.", "known_error": "In tests in HSE06 on a few centres, the largest coupling of the atom with the most spin changed by up to 7% in a cell twice as large (5 centres, in SiC, AlN, Si₃N₄ and HfO₂), by up to 3% with a higher cutoff and finer grids (9 centres), and by under 1% when relaxed further (10). In the first two of those tests, weaker couplings changed by up to 11% and 6%. All of those were at the Γ point. For five more centres in smaller cells of InGaZnO₄, In₂O₃ and ZnO, three of them at a mean-value point, the higher cutoff and finer grids changed none by over 4%. In narrower gaps the spin reaches further, and the errors are larger: for Se⁺ in Si, in PBEsol, 512 sites on a mesh changed the nearest Si's coupling by about 20%, and a weaker one by over a factor of two. Each PAW file was tested on a few small radicals or free ions, against all-electron X2C in PySCF in the same functional, with the coupling's operator by our own code. Each isotope below has VASP's error in a for the worst test with s-like spin, and for the worst with pure p or d spin, whose a comes from polarisation alone, where there was such a test. Those errors are percentages of the all-electron HSE06 value, and a positive one lies on the side away from zero. With p or d spin, much of r²SCAN's and PBEsol's difference from HSE06 in a is this error in the core's treatment, so b and the atoms' spins compare the functionals more fairly. The field gradients weren't tested in that way. Quadrupole couplings of B, Zn, Ga, Ge and In may be somewhat off. Searching 61 defects again, with three times the random moves, found a lower state at 7 of their 183 stable charges (4%).", "definitions": "Couplings are for H = S·A·I, with the state's whole spin S, and include the sign of the isotope's magnetic moment. The isotropic part a is the contact term. The axial part b is half of the dipolar principal value of largest size, so an axial tensor has a + 2b along its axis and a − b across it. At g = 2, 28.0 MHz splits a line by 1 mT. Vzz is the electric field gradient's principal value of largest size, and η is |Vxx − Vyy|/|Vzz|. In the methods other than HSE06, b and Vzz are from the principal values whose axes lie nearest to HSE06's. An atom's spin is the net spin, in electrons, of all the space that is nearer to it than to any other atom, so a vacancy's is shared among its neighbours. The parts by angular momentum are those within its PAW sphere, which misses much of a diffuse orbital and can take in some of a neighbour's. Places are in Å from the defect's middle. They and the axes are in the Cartesian frame of the primitive cell below. A small v is a vacancy.", "notes": ["The quadrupole coupling of Al may be somewhat too small, through its PAW file.", "A small a of Zr is rough, and wasn't used in finding the point group. The couplings were calculated with VASP's fine grid doubled. "], "structure_in_HSE06": {"in_words": "One La lies 0.62 Å from a 6-fold site of Al, with 11 O at 2.13 to 3.07 Å. One Zr lies on a 6-fold site of Al, with 6 O at 2.00 to 2.10 Å. Those two atoms are 3.29 Å apart.", "atoms_as_element_x_y_z_spin": ["La 0.04 0.00 1.65 0.03", "Zr -0.04 0.00 -1.65 0.00", "O -1.03 1.51 -2.51 0.00", "O -0.84 -1.62 -2.50 0.00", "O 1.77 0.11 -2.51 0.00", "O -1.63 0.01 -0.28 0.01", "O 0.78 1.38 -0.29 0.00", "O 0.77 -1.39 -0.30 0.00", "O -1.16 -1.74 1.89 0.01", "O -0.98 1.84 1.88 0.01", "O 2.23 -0.21 1.93 0.37", "O 3.93 -1.40 1.74 0.52"]}, "spin_on_all_atoms_by_element": {"HSE06": {"Al": -0.02, "La": 0.03, "O": 0.99, "Zr": 0.0}, "DD-PBE0": {"Al": -0.02, "La": 0.03, "O": 0.99, "Zr": 0.0}, "r²SCAN": {"Al": -0.01, "La": 0.04, "O": 0.98, "Zr": 0.0}, "PBEsol": {"Al": -0.01, "La": 0.04, "O": 0.96, "Zr": 0.0}}, "isotopes": {"¹³⁹La": {"I": "7/2", "γ/2π_MHz/T": 6.061, "Q_barn": 0.2, "natural_abundance_percent": 99.91, "tests_on_radicals": {"with pure d spin": "none", "with s-like spin": {"all_electron_a_in_HSE06_MHz": 2920, "VASP's_error_percent": {"HSE06": -8, "r²SCAN": -11, "PBEsol": -17}}, "VASP's_error_in_b_in_HSE06_percent": -2}}, "⁹¹Zr": {"I": "5/2", "γ/2π_MHz/T": -3.975, "Q_barn": -0.176, "natural_abundance_percent": 11.22, "tests_on_radicals": {"with pure d spin": {"all_electron_a_in_HSE06_MHz": 241, "VASP's_error_percent": {"HSE06": 16, "r²SCAN": 58}}, "with s-like spin": {"all_electron_a_in_HSE06_MHz": -255, "VASP's_error_percent": {"HSE06": -12, "r²SCAN": -9, "PBEsol": -10}}, "VASP's_error_in_b_in_HSE06_percent": 0}}, "¹⁷O": {"I": "5/2", "γ/2π_MHz/T": -5.774, "Q_barn": -0.0256, "natural_abundance_percent": 0.038, "tests_on_radicals": {"with s-like spin": {"all_electron_a_in_HSE06_MHz": -275, "VASP's_error_percent": {"HSE06": 3, "r²SCAN": 15, "PBEsol": 6}}, "with pure p spin": {"all_electron_a_in_HSE06_MHz": -58.8, "VASP's_error_percent": {"HSE06": 5, "r²SCAN": 69, "PBEsol": 19}}, "VASP's_error_in_b_in_HSE06_percent": 2}}, "²⁷Al": {"I": "5/2", "γ/2π_MHz/T": 11.103, "Q_barn": 0.1466, "natural_abundance_percent": 100.0, "tests_on_radicals": {"with s-like spin": {"all_electron_a_in_HSE06_MHz": 640, "VASP's_error_percent": {"HSE06": -1, "r²SCAN": -5, "PBEsol": 0}}, "with pure p spin": {"all_electron_a_in_HSE06_MHz": -118, "VASP's_error_percent": {"HSE06": 4, "r²SCAN": 11, "PBEsol": -4}}, "VASP's_error_in_b_in_HSE06_percent": 0}}}, "about_the_shells": "No symmetry was imposed on the runs. The approximate point group has those of the crystal's operations that keep the nearby atoms within 0.07 Å (0.2 Å in a flexible network, if its bonds match), and the main spins and their couplings within 15%, in HSE06 or on a mesh if one was run. Spins and tensors are averaged over it, since the supercell and its k-point often have less symmetry than the defect. Where they split like nuclei by more than that, the group found is too low. A shell is the nuclei of one element that lie about as far from the defect's middle and whose principal values match within about 5% of the largest, by symmetry or by chance. Its values are their mean, and its place, neighbours and axis are those of one of them. Only the defect's own atoms, those with the most spin and the most strongly coupled are given, and none that lies nearly as close to the defect's image in the next cell. The values are for one frozen structure, whose spin can be gathered on fewer atoms than ESR finds. A real centre that hops or tunnels between like distortions shows their average, and one on another of the host's sites may differ.", "approximate_point_group": "C1", "shells": [{"nucleus": "¹³⁹La", "count": 1, "role": "the defect's own", "place_Å": "0.04 0.00 1.65", "from_the_nearest_atom_with_the_most_spin_Å": 4.13, "neighbours": "11 O at 2.13 to 3.07 Å", "spin_on_each_atom": {"HSE06": 0.03, "DD-PBE0": 0.027, "r²SCAN": 0.035, "PBEsol": 0.041}, "spin_in_its_sphere_in_HSE06": {"s": 0.003, "p": 0.019, "d": 0.009, "f": 0.002}, "isotropic_a_MHz": {"HSE06": 44.5, "DD-PBE0": 57.0, "r²SCAN": 40.1, "PBEsol": -14.9}, "axial_b_MHz": {"HSE06": 48.0, "DD-PBE0": 43.0, "r²SCAN": 59.2, "PBEsol": 66.0}, "principal_values_in_HSE06_MHz": [140, -3.75, -3.14], "axis_of_b_in_HSE06": "1.00 0.04 0.09"}, {"nucleus": "⁹¹Zr", "count": 1, "role": "the defect's own", "place_Å": "-0.04 0.00 -1.65", "from_the_nearest_atom_with_the_most_spin_Å": 5.41, "neighbours": "6 O at 2.00 to 2.10 Å", "spin_on_each_atom": {"HSE06": 0.0, "DD-PBE0": 0.0, "r²SCAN": 0.0, "PBEsol": 0.0}, "isotropic_a_MHz": {"HSE06": 0.18, "DD-PBE0": 0.14, "r²SCAN": 0.35, "PBEsol": 0.35}, "axial_b_MHz": {"HSE06": -0.05, "DD-PBE0": -0.05, "r²SCAN": -0.05, "PBEsol": -0.06}, "principal_values_in_HSE06_MHz": [0.26, 0.21, 0.08], "axis_of_b_in_HSE06": "0.70 -0.12 0.71", "quadrupole_coupling_eQVzz/h_MHz": {"HSE06": -29.6, "DD-PBE0": -29.7, "r²SCAN": -29.8, "PBEsol": -28.6}, "η_in_HSE06": 0.02}, {"nucleus": "¹⁷O", "count": 1, "role": "the one with the most spin in HSE06", "place_Å": "3.93 -1.40 1.74", "neighbours": "4 Al at 1.88 to 2.24 Å and 1 O at 2.09 Å", "spin_on_each_atom": {"HSE06": 0.523, "DD-PBE0": 0.551, "r²SCAN": 0.456, "PBEsol": 0.397}, "spin_in_its_sphere_in_HSE06": {"s": 0.011, "p": 0.449}, "isotropic_a_MHz": {"HSE06": -58.9, "DD-PBE0": -65.8, "r²SCAN": -76.8, "PBEsol": -33.4}, "core's_part_of_a_in_HSE06_MHz": 72.8, "axial_b_MHz": {"HSE06": -86.3, "DD-PBE0": -90.9, "r²SCAN": -75.7, "PBEsol": -63.9}, "principal_values_in_HSE06_MHz": [-232, 27.5, 27.3], "axis_of_b_in_HSE06": "0.74 -0.54 -0.39", "quadrupole_coupling_eQVzz/h_MHz": {"HSE06": -8.51, "DD-PBE0": -9.16, "r²SCAN": -6.96, "PBEsol": -5.51}, "η_in_HSE06": 0.37}, {"nucleus": "¹⁷O", "count": 1, "place_Å": "2.23 -0.21 1.93", "from_the_nearest_atom_with_the_most_spin_Å": 2.09, "neighbours": "3 Al at 1.87 to 1.94 Å, 1 O at 2.09 Å and 1 La at 2.21 Å", "spin_on_each_atom": {"HSE06": 0.365, "DD-PBE0": 0.364, "r²SCAN": 0.345, "PBEsol": 0.315}, "spin_in_its_sphere_in_HSE06": {"s": 0.012, "p": 0.321}, "isotropic_a_MHz": {"HSE06": -76.2, "DD-PBE0": -82.7, "r²SCAN": -83.5, "PBEsol": -49.8}, "core's_part_of_a_in_HSE06_MHz": 52.6, "axial_b_MHz": {"HSE06": -62.9, "DD-PBE0": -63.1, "r²SCAN": -59.5, "PBEsol": -52.5}, "principal_values_in_HSE06_MHz": [-202, -13.5, -13.0], "axis_of_b_in_HSE06": "0.94 -0.35 0.02", "quadrupole_coupling_eQVzz/h_MHz": {"HSE06": -5.51, "DD-PBE0": -5.59, "r²SCAN": -4.85, "PBEsol": -3.98}, "η_in_HSE06": 0.32}, {"nucleus": "²⁷Al", "count": 1, "place_Å": "2.36 -1.42 3.34", "from_the_nearest_atom_with_the_most_spin_Å": 2.24, "neighbours": "6 O at 1.77 to 2.24 Å", "spin_on_each_atom": {"HSE06": -0.006, "DD-PBE0": -0.007, "r²SCAN": -0.005, "PBEsol": -0.002}, "spin_in_its_sphere_in_HSE06": {"s": -0.002, "p": -0.004, "d": -0.001}, "isotropic_a_MHz": {"HSE06": -19.9, "DD-PBE0": -22.2, "r²SCAN": -15.3, "PBEsol": -11.8}, "axial_b_MHz": {"HSE06": 0.36, "DD-PBE0": 0.38, "r²SCAN": 0.35, "PBEsol": -0.01}, "principal_values_in_HSE06_MHz": [-20.6, -19.9, -19.2], "quadrupole_coupling_eQVzz/h_MHz": {"HSE06": -8.19, "DD-PBE0": -8.24, "r²SCAN": -8.02, "PBEsol": -8.1}, "η_in_HSE06": 0.77}, {"nucleus": "²⁷Al", "count": 1, "place_Å": "2.44 -1.44 0.45", "from_the_nearest_atom_with_the_most_spin_Å": 1.97, "neighbours": "6 O at 1.78 to 2.03 Å", "spin_on_each_atom": {"HSE06": -0.007, "DD-PBE0": -0.008, "r²SCAN": -0.006, "PBEsol": -0.005}, "spin_in_its_sphere_in_HSE06": {"s": -0.002, "p": -0.003, "d": -0.002}, "isotropic_a_MHz": {"HSE06": -13.6, "DD-PBE0": -14.4, "r²SCAN": -11.9, "PBEsol": -11.2}, "axial_b_MHz": {"HSE06": 0.64, "DD-PBE0": 0.61, "r²SCAN": 0.62, "PBEsol": 0.63}, "principal_values_in_HSE06_MHz": [-14.6, -13.8, -12.3], "axis_of_b_in_HSE06": "0.48 0.35 0.80", "quadrupole_coupling_eQVzz/h_MHz": {"HSE06": 5.44, "DD-PBE0": 5.49, "r²SCAN": 5.25, "PBEsol": 5.32}, "η_in_HSE06": 0.77}, {"nucleus": "¹⁷O", "count": 1, "place_Å": "6.36 -2.64 1.86", "from_the_nearest_atom_with_the_most_spin_Å": 2.73, "neighbours": "4 Al at 1.83 to 1.97 Å", "spin_on_each_atom": {"HSE06": 0.026, "DD-PBE0": 0.023, "r²SCAN": 0.032, "PBEsol": 0.035}, "spin_in_its_sphere_in_HSE06": {"s": 0.001, "p": 0.023}, "isotropic_a_MHz": {"HSE06": -4.17, "DD-PBE0": -4.58, "r²SCAN": -5.43, "PBEsol": -2.54}, "core's_part_of_a_in_HSE06_MHz": 3.84, "axial_b_MHz": {"HSE06": -4.85, "DD-PBE0": -4.5, "r²SCAN": -5.72, "PBEsol": -5.83}, "principal_values_in_HSE06_MHz": [-13.9, 0.7, 0.66], "axis_of_b_in_HSE06": "0.92 -0.33 0.22", "quadrupole_coupling_eQVzz/h_MHz": {"HSE06": 2.16, "DD-PBE0": 2.2, "r²SCAN": 1.97, "PBEsol": 1.9}, "η_in_HSE06": 0.66}, {"nucleus": "¹⁷O", "count": 1, "place_Å": "5.47 -1.25 -0.32", "from_the_nearest_atom_with_the_most_spin_Å": 2.58, "neighbours": "4 Al at 1.85 to 1.97 Å", "spin_on_each_atom": {"HSE06": 0.025, "DD-PBE0": 0.022, "r²SCAN": 0.035, "PBEsol": 0.04}, "spin_in_its_sphere_in_HSE06": {"s": 0.001, "p": 0.023}, "isotropic_a_MHz": {"HSE06": -3.51, "DD-PBE0": -3.74, "r²SCAN": -5.01, "PBEsol": -2.29}, "core's_part_of_a_in_HSE06_MHz": 3.8, "axial_b_MHz": {"HSE06": -4.84, "DD-PBE0": -4.33, "r²SCAN": -6.22, "PBEsol": -6.64}, "principal_values_in_HSE06_MHz": [-13.2, 1.34, 1.31], "axis_of_b_in_HSE06": "-0.63 -0.12 0.76", "quadrupole_coupling_eQVzz/h_MHz": {"HSE06": 2.14, "DD-PBE0": 2.19, "r²SCAN": 1.93, "PBEsol": 1.86}, "η_in_HSE06": 0.54}], "agreement_between_methods": {"about": "Each is against HSE06. The overlap is 1 − Σ|s − s′|/Σ(|s| + |s′|) over all atoms, and is 1 where their spins are the same. The counts and the mean are over the shells above that have a principal value of 5 MHz or more in HSE06, and the mean is of the changes' sizes, in the principal value whose axis lies nearest to that of HSE06's largest.", "DD-PBE0": {"overlap_of_the_atoms'_spins": 0.97, "shells_with_the_same_sign_of_a": "7 of 7", "same_strongest_shell": true, "mean_change_in_the_largest_principal_value_percent": 5}, "r²SCAN": {"overlap_of_the_atoms'_spins": 0.91, "shells_with_the_same_sign_of_a": "7 of 7", "same_strongest_shell": true, "mean_change_in_the_largest_principal_value_percent": 15}, "PBEsol": {"overlap_of_the_atoms'_spins": 0.83, "shells_with_the_same_sign_of_a": "6 of 7", "same_strongest_shell": true, "mean_change_in_the_largest_principal_value_percent": 21}}, "host_crystal": {"space_group": "R-3c", "primitive_cell_Å": ["-4.7596 0.0000 0.0000", "2.3798 -4.1219 0.0000", "-2.3798 1.3740 4.3321"], "supercell_matrix": [[-2, -3, -1], [0, 2, -1], [3, 0, -1]], "nearest_image_Å": 12.7}, "run_times": ["a rough start in PBEsol or PBEsol+U, an HSE06 relaxation, and the couplings in HSE06 and then in the three other methods, in VASP (190 atoms): 8,775 s on 16 vCPUs (Intel Xeon)."]}